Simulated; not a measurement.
{"formula": "CrTi3S6", "space_group": "R-3", "property": "magnetic ground state among collinear orders", "method": {"name": "r²SCAN", "program": "dft", "known_error": "On metals of V to Ni other than oxides and halides in our tests, it told rightly whether a magnet has a net moment or is an antiferromagnet in 82 of 96, made strong magnets' net moments 14% too large on average, and gave moments to 13 of 22 that have no magnetic order. Its competing phases and elements may have used one too. Put on one zero, their energies agreed within 0.13 meV per atom in nine of ten, but about one magnetic run in fifty ended in another state."}, "notes": ["The moments are spins alone, and a site's is that within a sphere whose radius is about 0.4 of its atom's shortest bond.", "A label such as Ti2 counts that element's sites, in the structure's order.", "Without a U, r²SCAN can turn an insulating sulfide or selenide with moments into a metal, as r²SCAN did GaV₄S₈ in our tests, though most such metals had no gap in HSE06 either.", "r²SCAN can give a metal moments that are too large, or that the real one lacks, and can choose the wrong order."], "caution": "Some of these results are doubtful; see the notes after them.", "values": {"magnetic_order": "antiferromagnetic", "kind_of_order_is_decided_in_this_method": true, "net_moment_μB_per_formula_unit": 0.0, "site_moments_μB": {"Cr": [3.04, -3.04], "Ti2": [0.24, -0.24]}, "list_of_orders": [{"order": "the ground state's order (spins opposed in none of the Cr–Cr pairs at 5.91 Å and all at 6.75 Å)", "energy_meV_per_magnetic_atom": -38}, {"order": "spins opposed in 2/3 of the Cr–Cr pairs at 5.91 Å and 2/3 at 6.75 Å", "energy_meV_per_magnetic_atom": -21}, {"order": "parallel spins", "energy_meV_per_magnetic_atom": 0}, {"order": "spins opposed in 2/3 of the Cr–Cr pairs at 5.91 Å and 1/3 at 6.75 Å", "energy_meV_per_magnetic_atom": 17.0}]}, "measured": ["Measured on CrTi3S6 (phase not stated): saturation moment per atom 0.073 μB (saturation moment, per intercalated metal atom)."], "structure": {"cell": {"a": 5.916, "c": 17.529}, "sites": [["Cr", "3a", 0, 0, 0], ["Ti", "3b", 0, 0, 0.5], ["Ti", "6c", 0, 0, 0.172], ["S", "18f", 0.0029, 0.34, 0.751]], "relaxed_in": "r²SCAN", "starting_structure": "a calculated one from the Alexandria database"}, "ground_state": {"method": "r²SCAN", "program": "dft", "energy_above_hull_meV_per_atom": 2}, "notes_on_the_results": {"notes": ["By their coarse meshes of k-points, the list's energies can be several meV off.", "Spins are parallel out to 5.92 Å, and opposed in all of the Cr–Cr pairs at 6.77 Å and in all at 8.99 Å. The spins form alternating (001) layers, 5.8 Å apart.", "This is the lowest state found from seven collinear starts. The list's distances and energies, per Cr, are from rougher runs with fewer k-points, on the structure relaxed from parallel spins. With the two compared states relaxed and with the full k-points, this state lies 48 meV per Cr below parallel spins. The list leaves out the state without moments, which lies at +1571."]}}